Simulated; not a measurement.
{"formula": "Ni6In2C", "space_group": "Fm-3m", "property": "relaxed structure and formation energy", "method": {"name": "r²SCAN", "program": "dft", "known_error": "On alloys and other crystals with few anions or none in our tests, it missed measured formation enthalpies by 0.05 eV per atom and volumes by 1.5% on average. Its competing phases and elements may have used one too. Put on one zero, their energies agreed within 0.13 meV per atom in nine of ten, but about one magnetic run in fifty ended in another state."}, "notes": ["A learned potential took the relaxation's first steps, and DFT finished it. No distortion of lower symmetry was looked for, except any that an order of spins or orbitals brings, so the crystal may be unstable against one.", "The hull is built from a list of measured and predicted phases of these elements, in the same method. Most of those were relaxed by a learned potential and then loosely by DFT, which in a few left the potential's cell as it was.", "In our tests the cohesive energies of 22 transition metals missed by 0.4 eV per atom on average, and a compound carries its elements' errors in proportion.", "The states at the Fermi level are averaged over about 0.1 eV."], "caution": "Some of these results are doubtful; see the notes after them.", "structure": {"cell": {"a": 7.519}, "sites": [["Ni", "24e", 0.2523, 0, 0], ["In", "8c", 0.25, 0.25, 0.25], ["C", "4a", 0, 0, 0]], "relaxed_in": "r²SCAN", "before_relaxation": {"source": "a guess, made by putting other elements into another crystal's structure, and relaxing or resizing it with learned potentials", "space_group": "Fm-3m", "cell": {"a": 7.524}, "sites": [["Ni", "24e", 0.2525, 0, 0], ["In", "8c", 0.25, 0.25, 0.25], ["C", "4a", 0, 0, 0]]}}, "values": {"formation_energy_eV_per_atom": -0.109, "energy_above_hull_meV_per_atom": 0, "cohesive_energy_eV_per_atom": 4.59, "band_gap_eV": 0.0, "states_at_fermi_level_per_eV_per_atom": 0.76, "unenhanced_sommerfeld_coefficient_mJ_per_K2_per_mol_of_atoms": 1.78, "density_g_per_cm3": 9.28, "volume_Å3_per_atom": 11.81, "magnetic_order": "none", "dimensions_of_bonding": 3, "is_polar": false, "nearest_neighbours_Å": {"Ni–C": 1.9, "Ni–In": 2.66}, "neighbours": {"Ni": "1 C at 1.90 Å, 8 Ni (4 at 2.63 and 4 at 2.68 Å) and 4 In at 2.66 Å", "In": "12 Ni at 2.66 Å [cuboctahedron]", "C": "6 Ni at 1.90 Å [CNi₆ octahedron]"}, "shortest_distances_of_other_pairs_Å": {"In–In": 3.76}, "lowest_mixture_of_other_formulas": [{"formula": "NiIn", "space_group": "P6/mmm", "share_of_atoms": 0.444, "formation_energy_eV_per_atom": -0.222, "structure_is_from": "the Materials Project"}, {"formula": "Ni", "share_of_atoms": 0.444}, {"formula": "C", "share_of_atoms": 0.111}], "energy_above_that_mixture_meV_per_atom": -10}, "notes_on_the_results": {"notes": ["The formation energy is relative to ferromagnetic fcc Ni, tetragonal In and graphite.", "Learned potentials relaxed some other structures of this formula and put them higher, and DFT didn't calculate them, so one may still be lower. The nearest is in space group P4/mmm, and is estimated to lie about 50 meV per atom higher.", "The relaxed crystal is itself among the listed phases, one built by analogy with a form of Ni₆In₂N.", "No lower state came from starting with parallel or opposed spins."]}, "run_times": {"relaxation_and_ground_state": ["The learned potential PET-OMat, first guess at the structure, which DFT may not use (9 atoms): 9 s on 4 vCPUs (AMD EPYC).", "r²SCAN single point, 10 runs (9 atoms): from 6 s (7×7×7 k-mesh, light settings) to 21 s (7×7×7 k-mesh, spin-polarised, light settings) on 4 vCPUs (AMD EPYC), summing to 99 s.", "r²SCAN single point, 3 runs (18 atoms, spin-polarised, light settings): from 9 s to 11 s (both of those: 256 k-points) on 16 vCPUs (AMD EPYC), summing to 29 s.", "r²SCAN relaxation (9 atoms, 7×7×7 k-mesh, 7 steps): 13 s on 4 vCPUs (AMD EPYC).", "r²SCAN single point with band energies (9 atoms, 432 k-points, bands at 83 k-points): 13 s on 4 vCPUs (AMD EPYC).", "Together these used 17 vCPU-minutes."]}}